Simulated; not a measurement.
{"material": "A free film of monoclinic (P2₁/c) HfO2 with (110) faces, 8 layers of cations thick, at its crystal's own lattice, with 1 × (O replaced by NH) on each face of the cell", "series": ["A free film of monoclinic (P2₁/c) HfO2 with (110) faces, 8 layers of cations thick, at its crystal's own lattice, with both faces ended alike. What changes is the ending.", "A free film of HfO2 with faces that come from the fluorite cube's {110}, 8 layers of cations thick, at its crystal's own lattice, with 1 × (O replaced by NH) on each face of the cell. What changes is the phase and its face.", "A free film of a compound in the phase monoclinic (P2₁/c) with (110) faces, 8 layers of cations thick, at its crystal's own lattice, with 1 × (O replaced by NH) on each face of the cell. What changes is the compound.", "A free film of monoclinic (P2₁/c) HfO2 with (110) faces, 8 layers of cations thick, at its crystal's own lattice, with n × (O replaced by NH) on each face of the cell. What changes is the number n."], "method": "Plane-wave PAW DFT in VASP 6.6.1, with static nuclei and a 600 eV cutoff, on a neutral periodic film of Hf16O30N2H2 with 14 Å of vacuum and a dipole correction. It was cut from the crystal's r²SCAN+rVV10 structure (indexed on a cell of 5.087, 5.183 and 5.249 Å at 90.0°, 99.3° and 90.0°), with a face of 5.249 × 7.262 Å at 96.5°. Energies are on a 2×1 k-mesh that is shifted off Γ. Levels are on a 2×2 one with Γ, which can miss a band's edge, and so are HSE06's energies, as differences from r²SCAN+rVV10's. One-shot HSE06 is HSE06's energy and levels on r²SCAN+rVV10's orbitals, without self-consistency. There is no vibrational energy, substrate or electrode. The learned potential PET-MAD, with an electrostatic term of ours, relaxed 572 arrangements of a face on 2 cuts of the crystal, with the inside held, and then 60 whole films. With its steps, r²SCAN+rVV10 relaxed 3 structures, and this is the lowest that keeps the phase. The others ended +0.16 and +0.19 eV from it. No larger cell was searched, and no other phase unless the film fell into it. Every atom was free, with no symmetry. The other functionals' values are single points on that structure and on its crystal's. By our own marks, a film keeps its phase if at most a twentieth of its middle layers' bonds break, as few are new, and as vectors they lie within 0.42 Å of the crystal's on average. A bond that moves by over 1.2 Å counts as broken.", "known_errors": ["We have no measured energy for this sort of ending.", "The crystals' ionisation energies in HSE06, one-shot or self-consistent, against 9 from photoemission on oxides and GaN: 7% off on average (our mark is 10%), and 3 are too large in size; the changes between them are 71% off (mark 50%), and 24 of 27 go the right way. This missed our marks.", "A search with twice the effort, from another seed, found a lower form, by over 0.02 J/m², in 3 of 34 films with an ending or moved ions that keep their phase. The largest gain was 0.09 J/m², or 8% of their mean surface energy.", "The records give the forms so found, but a film with no such start may have missed as much.", "With hydrogen on the faces, the levels depend on which of several nearly tied arrangements is lowest. In 33 of our first 94 watered films with several forms, those within 0.1 eV of each other differed by over 0.5 eV in the vacuum's step, and by up to 1.9 eV, or 30% of an ionisation energy.", "In PBEsol, Quantum ESPRESSO's energies for each area differ from VASP's by 1.1% on average, in 82 of our bare films.", "On average over the 348 of our bare HfO2 films that had both, one-shot HSE06 differs from self-consistent HSE06 by 0.3% in the energy for each area, +0.05 eV (+0.6%) in the ionisation energy and +0.13 eV (+2.5%) in the gap.", "Another code, our DFT code, with its own PAW files, puts the polar, antipolar and tetragonal crystals' r²SCAN+rVV10 energies over the monoclinic's within 2.1 meV per cation of VASP's, and within 3.5%."], "thickness_at_the_crystal's_density_nm": 1.44, "r²SCAN+rVV10_phase": "Of the 78 bonds that its middle has as cut, it has broken 0, and it has made 0 new. As vectors they lie 0.09 Å from the crystal's. The coordination there is 6.7. So it keeps its phase.", "energies": {"about": "The film's energy over that of its crystal and the gases, for the area of its two faces, so it's their mean. The cell takes up 2 NH3 and gives off 2 H2O, as free molecules at 0 K.", "surface_energy_J_per_m2": {"r²SCAN+rVV10": 2.388, "r²SCAN": 2.165, "PBEsol": 1.977, "LDA": 2.158, "one-shot HSE06": 1.979, "HSE06": 1.972, "spread_as_percent_of_the_main_value": 17}, "the_compound's_usual_phase": "monoclinic (P2₁/c)", "the_film's_energy_over_that_phase's_crystal_and_the_gases_meV_per_cation": {"r²SCAN+rVV10": 705.7, "r²SCAN": 639.7, "PBEsol": 584.3, "LDA": 637.7, "one-shot HSE06": 584.7, "HSE06": 582.7}, "coverage": "2.64 × (O replaced by NH) per nm²", "energy_of_the_change_from_the_bare_film_eV": {"for": "each (O replaced by NH)", "r²SCAN+rVV10": 1.153, "r²SCAN": 1.187, "PBEsol": 1.057, "LDA": 1.038, "one-shot HSE06": 1.095, "HSE06": 1.093, "methods_agree_on_the_sign": "yes"}}, "r²SCAN+rVV10_stress": {"about": "The film's stress beyond its crystal's, as the mean of its two faces. It's positive where a face would shrink, and x is along the cell's first axis.", "surface_stress_N_per_m": {"xx": -3.02, "yy": 1.46, "xy": 0.07}}, "levels_eV": {"the_top's_vacuum_over_the_bottom's": {"r²SCAN+rVV10": 0.0, "r²SCAN": 0.0, "PBEsol": 0.0, "LDA": 0.0, "HSE06": 0.0}, "about_the_edges": "Against the vacuum beside each face. The film's own edges are its last filled and first empty levels, wherever in the film they lie. The crystal's edges are those of the bulk, placed by the mean potential at the middle layers' cations, so they leave out surface states and confinement.", "the_film's_own_edges": {"r²SCAN+rVV10": {"top": {"ionisation_energy": 5.47, "electron_affinity": 1.49}, "bottom": {"ionisation_energy": 5.47, "electron_affinity": 1.49}, "gap": 3.98}, "one-shot HSE06": {"top": {"ionisation_energy": 6.13, "electron_affinity": 1.25}, "bottom": {"ionisation_energy": 6.13, "electron_affinity": 1.25}, "gap": 4.88}, "HSE06": {"top": {"ionisation_energy": 6.07, "electron_affinity": 1.3}, "bottom": {"ionisation_energy": 6.07, "electron_affinity": 1.3}, "gap": 4.77}}, "the_crystal's_edges": {"r²SCAN+rVV10": {"top": {"ionisation_energy": 5.91, "electron_affinity": 1.35}, "bottom": {"ionisation_energy": 5.91, "electron_affinity": 1.35}, "gap": 4.56}, "one-shot HSE06": {"top": {"ionisation_energy": 6.64, "electron_affinity": 0.89}, "bottom": {"ionisation_energy": 6.64, "electron_affinity": 0.89}, "gap": 5.75}, "HSE06": {"top": {"ionisation_energy": 6.56, "electron_affinity": 0.91}, "bottom": {"ionisation_energy": 6.56, "electron_affinity": 0.91}, "gap": 5.65}}, "change_in_the_crystal's_ionisation_energy_from_the_bare_film_as_the_faces'_mean": {"r²SCAN+rVV10": -0.28, "one-shot HSE06": -0.29, "HSE06": -0.29, "methods_agree_on_the_sign": "yes"}}, "r²SCAN+rVV10_structure": {"about": "Coordinations are Hoppe's effective ones, with their weighted bond lengths. An anion's charge is Bader's, with its hydrogens'. A face's anions are those down to 1.2 Å under its outer layer of cations.", "space_group_within_0.05_A": "P-1", "its_cut_leaves_two_like_faces": true, "the_crystal": {"coordination": 6.8, "bond_A": 2.125, "bader_charge_e": 2.65, "anions": ["4 O on 3 cations at 2.08 Å, -1.30 e", "4 O on 4 cations at 2.19 Å, -1.35 e"]}, "layers_of_cations_from_the_top": {"coordination": [5.3, 6.5, 6.7, 6.7, 6.7, 6.7, 6.5, 5.3], "bond_A": [2.074, 2.127, 2.119, 2.123, 2.123, 2.119, 2.127, 2.074], "bader_charge_e": [2.55, 2.61, 2.65, 2.65, 2.65, 2.65, 2.61, 2.55]}, "spacings_between_them_A": [1.278, 2.239, 1.435, 2.156, 1.435, 2.239, 1.278], "their_changes_from_the_crystal's_percent": [-15.0, 6.5, -4.6, 2.6, -4.6, 6.5, -15.0], "each_face's_anions_and_any_foreign_ones_inside": {"top": ["1 NH on 3 cations at 2.21 Å, -1.20 e", "1 O on 2 cations at 1.98 Å, -1.25 e", "3 O on 3 cations at 2.09 Å, -1.31 e"], "bottom": ["1 NH on 3 cations at 2.21 Å, -1.20 e", "1 O on 2 cations at 1.98 Å, -1.25 e", "3 O on 3 cations at 2.09 Å, -1.31 e"]}, "cell_A": [[5.249, 0.0, 0.0], [-0.822, 7.215, 0.0], [0.0, 0.0, 28.7]], "fractional_positions": {"H": "0.5133 0.5378 0.7564; 0.5275 0.2703 0.2436", "N": "0.3810 0.5151 0.7307; 0.6599 0.2930 0.2693", "O": "0.8990 0.5310 0.7219; 0.4961 0.9283 0.7207; 0.0169 0.0109 0.7131; 0.7566 0.2526 0.6738; 0.2671 0.3295 0.6546; 0.8994 0.7429 0.6518; 0.3929 0.7299 0.6483; 0.4727 0.0357 0.6028; 0.9769 0.0494 0.5997; 0.6121 0.4406 0.5963; 0.1260 0.5262 0.5753; 0.8266 0.7652 0.5511; 0.3411 0.8561 0.5290; 0.9840 0.2453 0.5253; 0.4860 0.2531 0.5235; 0.5551 0.5555 0.4765; 0.0571 0.5632 0.4747; 0.7001 0.9524 0.4709; 0.2145 0.0434 0.4489; 0.9150 0.2823 0.4247; 0.4289 0.3678 0.4037; 0.0641 0.7590 0.4003; 0.5683 0.7727 0.3972; 0.6481 0.0784 0.3517; 0.1416 0.0653 0.3482; 0.7737 0.4789 0.3454; 0.2842 0.5556 0.3262; 0.0241 0.7973 0.2868; 0.5449 0.8798 0.2793; 0.1419 0.2772 0.2781", "Hf": "0.0849 0.2952 0.7126; 0.1794 0.7574 0.7075; 0.6225 0.5044 0.6680; 0.6951 0.9741 0.6631; 0.1650 0.8046 0.5911; 0.2574 0.2748 0.5840; 0.7028 0.0170 0.5409; 0.7891 0.4896 0.5342; 0.2519 0.3189 0.4658; 0.3382 0.7915 0.4591; 0.7836 0.5337 0.4159; 0.8760 0.0039 0.4089; 0.3459 0.8341 0.3368; 0.4184 0.3039 0.3320; 0.8616 0.0508 0.2924; 0.9560 0.5130 0.2873"}}, "run_times": ["a crystal's r²SCAN+rVV10 relaxation in VASP, with steps from PET-MAD (12 atoms): 473 s on 16 vCPUs (AMD EPYC).", "a search of the faces with the learned potential PET-MAD, 7 runs (48 to 50 atoms): 143 to 258 s each on 16 vCPUs (AMD EPYC, Intel Xeon).", "a film's r²SCAN+rVV10 relaxation in VASP, with steps from PET-MAD, 4 runs (48 to 50 atoms): 497 to 766 s each on 16 vCPUs (AMD EPYC, Intel Xeon).", "relaxations with the learned potential PET-MAD, 4 runs (48 to 50 atoms): 19 to 36 s each on 8 vCPUs (AMD EPYC, Intel Xeon).", "a film's single points in VASP, in r²SCAN+rVV10, r²SCAN, PBEsol and the LDA, with Bader's charges by critic2, 2 runs (48 to 50 atoms): 606 to 893 s each on 16 vCPUs (AMD EPYC).", "a film's one-shot HSE06 single point in VASP, after one in r²SCAN+rVV10, 2 runs (48 to 50 atoms): 683 to 734 s each on 16 vCPUs (AMD EPYC).", "a film's HSE06 single point in VASP, after one in r²SCAN+rVV10, 2 runs (48 to 50 atoms): 2,405 to 5,437 s each on 32 vCPUs (AMD EPYC, Intel Xeon).", "a crystal's single points in VASP, in r²SCAN+rVV10, r²SCAN, PBEsol and the LDA, with Bader's charges by critic2 (12 atoms): 161 s on 8 vCPUs (AMD EPYC).", "a crystal's one-shot HSE06 single point in VASP, after one in r²SCAN+rVV10, 2 runs (12 atoms): 135 to 168 s each on 8 vCPUs (AMD EPYC).", "a crystal's HSE06 single point in VASP, after one in r²SCAN+rVV10, 2 runs (12 atoms): 583 to 1,142 s each on 32 vCPUs (AMD EPYC).", "a crystal's single points in VASP, in r²SCAN+rVV10, r²SCAN, PBEsol and the LDA, with Bader's charges by critic2 (12 atoms): 176 s on 16 vCPUs (AMD EPYC).", "a molecule's r²SCAN+rVV10 relaxation in VASP, and its single points in the other functionals, 2 runs (3 to 4 atoms): 344 to 457 s each on 16 vCPUs (AMD EPYC, Intel Xeon)."]}